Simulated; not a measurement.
{"formula": "Mg2ZrO4", "space_group": "C2/m", "property": "electric field gradients and quadrupole couplings", "method": {"name": "r²SCAN", "program": "dft", "known_error": "In our tests on 74 crystals, 83 quadrupole couplings of various elements lay typically 10% from the measured ones, and within 25% four times in five, though small ones can be far off."}, "notes": ["The gradients are for atoms at rest. Vzz is the tensor's principal value of largest size. A coupling is the size of eQVzz/h, for the isotope's tabulated quadrupole moment Q (Stone, IAEA, INDC(NDS)-0833, 2021). A site's number counts its element's sites in the structure's order.", "The remaining notes are on the crystal's structure and ground state.", "The gap in r²SCAN is typically 20 to 30% too narrow, by our tests."], "caution": "Some of these results are doubtful; see the notes after them.", "values": {"sites": {"Mg": {"Vzz_1e21_V_per_m2": 1.23, "asymmetry": 0.98, "isotope": "25Mg", "quadrupole_coupling_size_MHz": 5.9, "highest_NQR_line_MHz": 1.57}, "Zr": {"Vzz_1e21_V_per_m2": 13.7, "asymmetry": 0.58, "isotope": "91Zr", "quadrupole_coupling_size_MHz": 58.5, "highest_NQR_line_MHz": 16.6}, "O1": {"Vzz_1e21_V_per_m2": 1.4, "asymmetry": 0.46, "isotope": "17O", "quadrupole_coupling_size_MHz": 0.869, "highest_NQR_line_MHz": 0.251}, "O2": {"Vzz_1e21_V_per_m2": -1.39, "asymmetry": 0.46, "isotope": "17O", "quadrupole_coupling_size_MHz": 0.86, "highest_NQR_line_MHz": 0.248}}}, "structure": {"cell": {"a": 10.951, "b": 3.334, "c": 5.15, "beta": 106.15}, "sites": [["Mg", "4i", 0.3546, 0, 0.4812], ["Zr", "2a", 0, 0, 0], ["O", "4i", 0.1634, 0, 0.3231], ["O", "4i", 0.4485, 0, 0.2081]], "relaxed_in": "r²SCAN", "starting_structure": "a calculated one from the Alexandria database"}, "ground_state": {"method": "r²SCAN", "program": "dft", "energy_above_hull_meV_per_atom": 97, "magnetic_order": "none"}, "notes_on_the_results": {"notes": ["Where the asymmetry is near 1, Vzz's sign and axis say little."]}, "run_times": {"this_property": ["r²SCAN single point with electric field gradients (7 atoms, 432 k-points): 9 s on 4 vCPUs (AMD EPYC)."]}}